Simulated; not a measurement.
{"formula": "LiSeBr4", "space_group": "P-1", "property": "refractive index and optical absorption", "method": {"name": "r²SCAN+rVV10 by independent particles, moved to HSE06's gap, without excitons, local fields, phonons or spin–orbit coupling", "program": "dft", "known_error": "We have no test on magnets, and in our tests on 54 other crystals with direct gaps over 1.2 eV, it missed the refractive index measured below the gap by 3% on average."}, "notes": ["The onsets share the error of HSE06's gap. We have no test on such magnets, and in our tests on 44 magnetic insulators of 3d metals HSE06 missed the measured gap by 0.7 eV on average.", "The remaining notes are on the crystal's structure and ground state.", "r²SCAN+rVV10 can choose the wrong magnetic order, or give one to a crystal that really has none."], "caution": "Some of these results are doubtful; see the notes after them.", "values": {"refractive_index_at_long_wavelengths": 3.11, "electronic_permittivity": 10.2, "refractive_index_at_589_nm": 2.12, "refractive_index_at_589_nm_by_polarisation": {"at 3° from a": 0.39, "at 27° from c": 2.9, "at 16° from b": 3.08}, "birefringence_at_long_wavelengths": 1.667, "birefringence_at_589_nm": 2.688, "abbe_number": null, "onset_of_direct_absorption_at_1_per_μm_eV": 1.12, "onset_above_band_gap_eV": 0.24, "onset_of_direct_absorption_at_10_per_μm_eV": 1.12, "direct_absorption_at_589_nm_per_μm": 7.6, "efficiency_of_an_ideal_solar_cell_0.5_μm_thick_by_direct_absorption_percent": 23.8}, "structure": {"cell": {"a": 4.132, "b": 6.536, "c": 6.345, "alpha": 99.73, "beta": 101.35, "gamma": 94.38}, "sites": [["Li", "1a", 0, 0, 0], ["Se", "1e", 0.5, 0.5, 0], ["Br", "2i", 0.1633, 0.3738, 0.2541], ["Br", "2i", 0.4055, 0.1328, 0.7587]], "relaxed_in": "r²SCAN+rVV10", "starting_structure": "a calculated one from the Alexandria database"}, "ground_state": {"method": "r²SCAN+rVV10", "program": "dft", "energy_above_hull_meV_per_atom": 55, "magnetic_order": "antiferromagnetic"}, "notes_on_the_results": {"notes": ["Every transition is moved up by 0.71 eV, which makes the least direct gap 1.12 eV, as in HSE06. The band gap in HSE06 is 0.88 eV, and without phonons nothing is absorbed between the two.", "The transition across r²SCAN+rVV10's least direct gap is weak: its Kane energy 2|p|²/m is 0.88 eV, as a mean over polarisations. The first transition at that point whose mean Kane energy is 1 eV or more lies 3.06 eV higher. But absorption is strong just above that gap, so the transition across the least direct gap doesn't describe the edge.", "Up to 8 eV, the mean ε₂, smoothed by 0.1 eV, has peaks of 25 at 1.2 eV, 3.8 at 3.0 eV and 12 at 4.0 eV.", "Light of 589 nm lies above the direct gap, so the index there is the real part of a complex one, which we haven't tested and which can change fast with the wavelength. The mean index rises by 0.7140 from 656 to 486 nm, for an Abbe number of 1.6, which doesn't count, since the crystal absorbs at or near those wavelengths.", "The mean indices, the absorption, its onsets and the efficiency are from n and k averaged over the three principal polarisations, whose permittivities are the eigenvalues of the complex tensor. The electronic permittivity is the mean of those eigenvalues in the static limit, and so needn't be the mean index squared. At 589 nm the three polarisations have indices of 0.39, 2.90 and 3.08, and coefficients 4πk/λ of 20, 1.0 and 1.8 per μm. Where the polarisations differ much, a real film or powder can be far from their mean, depending on its grains' size and orientation. Strong transitions at lower photon energies push at least one polarisation's ε₁ near or below zero there. Local fields and those transitions' lifetimes would move and weaken that resonance, so the values at this wavelength are only rough.", "Sunlight (AM1.5G) offers 52.1 mA/cm² above the band gap of 0.88 eV, of which a film 500 nm thick on a mirror, with no reflection at its front, absorbs 43.8 by direct transitions. With only the radiative loss of a perfect absorber with that gap, a film's efficiency would be 23.8%. That is as uncertain as the absorption near the edge.", "The shift exceeds the gap that it corrects, so the strength of the absorption near the edge is uncertain. Where that absorption is strong, the index is uncertain too, even at long wavelengths. In a magnet one shift for all transitions is crude, and those within an ion's own shell, which colour many such crystals, are missing. Local fields would lower the index and the absorption most for light polarised perpendicular to its layers. In our tests on four layered semiconductors, that index less the one within the layers was 0.2 to 0.6 too high, so a large birefringence may be half the real one, and a small one many times too small or of the wrong sign.", "The remaining notes are on the crystal's structure and ground state.", "In r²SCAN+rVV10, a gap as narrow as this crystal's is often half the real one, or less."]}, "run_times": {"this_property": ["HSE06 single point with band energies (12 atoms, 24 k-points, bands at 6 k-points, spin-polarised): 67 s on 16 vCPUs (Intel Xeon).", "r²SCAN+rVV10 single point with independent-particle optics (12 atoms, 288 k-points, 106 bands, k·p interpolation between the k-points, spin-polarised): 86 s on 16 vCPUs (Intel Xeon).", "r²SCAN+rVV10 single point with independent-particle optics (12 atoms, 288 k-points, 1 k-point for the optics, 16 empty bands, spin-polarised): 1.8 min on 16 vCPUs (Intel Xeon).", "Together these used 69 vCPU-minutes."]}}